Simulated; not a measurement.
{"formula": "K3MgNi2F9", "space_group": "P-3m1", "property": "relaxed structure and formation energy", "method": {"name": "r²SCAN+U (U = 2.4 eV on Ni)", "program": "dft", "known_error": "On oxides and halides with a U in our tests, it missed measured formation enthalpies by 0.03 eV per atom and volumes by 1% on average. Its competing phases and elements may have used any of our builds. Put on one zero, their energies agreed within 0.13 meV per atom in nine of ten, but about one magnetic run in fifty ended in another state."}, "notes": ["A learned potential took the relaxation's first steps, and DFT finished it. No distortion of lower symmetry was looked for, except any that an order of spins or orbitals brings, so the crystal may be unstable against one.", "The hull is built from a list of measured and predicted phases of these elements, in the same method. Most of those were relaxed by a learned potential and then loosely by DFT, which in a few left the potential's cell as it was.", "The energies of the metals with a U, and of O₂, F₂ and Cl₂, each have a shift that is fitted to measured formation enthalpies.", "In our tests on fluorides of Cr and Co, the method favoured the metal's higher valence by about 0.2 eV per metal atom, which bears on the energy above the hull.", "A label such as K1 counts that element's sites, in the structure's order.", "The formation energy is relative to bcc K, hcp Mg, Ni's fitted energy and F₂'s fitted energy.", "Our list of phases has no other structure of this formula, so none was compared.", "In our tests on five chlorides and bromides, the gap in r²SCAN with a U was up to 1.5 eV too narrow. We have tested no fluoride, whose gap may be several eV too narrow.", "r²SCAN+U can choose the wrong magnetic order, or give one to a crystal that really has none."], "structure": {"cell": {"a": 5.659, "c": 6.934}, "sites": [["K", "1a", 0, 0, 0], ["K", "2d", "1/3", "2/3", 0.3298], ["Mg", "1b", 0, 0, 0.5], ["Ni", "2d", "1/3", "2/3", 0.8302], ["F", "3e", 0.5, 0, 0], ["F", "6i", 0.1655, 0.8345, 0.6647]], "relaxed_in": "r²SCAN+U (U = 2.4 eV on Ni)", "before_relaxation": {"source": "a calculated one from the Alexandria database", "space_group": "P-3m1", "cell": {"a": 5.74, "c": 7.032}, "sites": [["K", "1a", 0, 0, 0], ["K", "2d", "1/3", "2/3", 0.3302], ["Mg", "1b", 0, 0, 0.5], ["Ni", "2d", "1/3", "2/3", 0.8307], ["F", "3e", 0.5, 0, 0], ["F", "6i", 0.1657, 0.8343, 0.665]]}}, "values": {"formation_energy_eV_per_atom": -2.978, "energy_above_hull_meV_per_atom": 2, "band_gap_eV": 5.37, "gap_is_direct": true, "least_direct_gap_eV": 5.37, "density_g_per_cm3": 3.71, "volume_Å3_per_atom": 12.82, "magnetic_order": "antiferromagnetic", "kind_of_order_is_decided_in_this_method": true, "net_moment_μB_per_formula_unit": 0.0, "dimensions_of_bonding": 3, "is_polar": false, "nearest_neighbours_Å": {"Mg–F": 1.98, "Ni–F": 2.01, "K–F": 2.81}, "neighbours": {"K1": "12 F at 2.83 Å [KF₁₂ cuboctahedron]", "K2": "12 F (3 at 2.81, 6 at 2.83 and 3 at 2.85 Å) [KF₁₂ cuboctahedron]", "Mg": "6 F at 1.98 Å [MgF₆ octahedron]", "Ni": "6 F at 2.01 Å [NiF₆ octahedron]", "F1": "2 Ni at 2.01 Å (180° apart) and 4 K (2 at 2.81 and 2 at 2.83 Å)", "F2": "1 Mg at 1.98 Å, 1 Ni at 2.01 Å and 4 K (3 at 2.83 and 1 at 2.85 Å)"}, "shortest_distances_of_other_pairs_Å": {"K–Ni": 3.45, "K–Mg": 3.47, "K–K": 3.99, "Mg–Ni": 3.99}, "lowest_mixture_of_other_formulas": [{"formula": "KNiF3", "space_group": "Pm-3m", "share_of_atoms": 0.667, "formation_energy_eV_per_atom": -2.675, "structure_is_from": "the Materials Project"}, {"formula": "KMgF3", "space_group": "Pm-3m", "share_of_atoms": 0.333, "formation_energy_eV_per_atom": -3.59, "structure_is_from": "the Materials Project"}], "energy_above_that_mixture_meV_per_atom": 2}, "notes_on_the_results": {"notes": ["Through its 6 F, Mg shares corners with 6 Ni. Through its 6 F, Ni shares corners with 3 Mg and 3 Ni (Ni–F–Ni 180°). That count leaves out K.", "Occupations of the d shells' natural orbitals, out of 1 for each spin, with U = 2.4 eV on Ni: Ni, majority 1.00 × 5 and minority 1.00 × 3, 0.10 × 2.", "The band gap is direct, at L."]}, "run_times": {"relaxation_and_ground_state": ["The learned potential PET-OMat, first guess at the structure, which DFT may not use (15 atoms): 6 s on 4 vCPUs (Intel Xeon).", "r²SCAN+U single point, 6 runs: from 10 s (15 atoms, 4×4×4 k-mesh, light settings) to 25 s (30 atoms, 32 k-points, spin-polarised, light settings) on 4 vCPUs (Intel Xeon), summing to 1.7 min.", "r²SCAN+U single point, 6 runs (spin-polarised): from 7 s (15 atoms, 243 k-points) to 16 s (30 atoms, 32 k-points, light settings) on 16 vCPUs, summing to 65 s.", "r²SCAN+U relaxation (15 atoms, 4×4×4 k-mesh, spin-polarised, 5 steps): 8 s on 16 vCPUs (Intel Xeon).", "r²SCAN+U single point with band energies, 2 runs (15 atoms, 243 k-points, spin-polarised): 15 s (bands at 14 k-points) and 16 s (bands at 39 k-points) on 16 vCPUs (Intel Xeon).", "Together these used 35 vCPU-minutes."]}}